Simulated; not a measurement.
{"formula": "C8H7ClO", "space_group": "P2_12_12_1", "property": "refractive index and optical absorption", "method": {"name": "r²SCAN+rVV10 by independent particles, moved to HSE06's gap, without excitons, local fields, phonons or spin–orbit coupling", "program": "dft", "known_error": "In our tests on three crystals of molecules or rare-gas atoms the refractive index was 6 to 9% too high, partly because their relaxed cells are denser than the measured ones."}, "notes": ["Local fields, which are strong in a molecule or a molecular ion, would lower the index most along its bonds, and can halve the birefringence, though they hardly changed a carbonate's.", "The onsets rest on HSE06's gap, which is too narrow in such crystals, and leave out excitons, which lower a real edge and so take back much of that error, or reverse it. In our two tests, that gap lay 0.3 and 0.4 eV above the measured edge of absorption.", "The remaining notes are on the crystal's structure and ground state.", "In a crystal of molecules, the gap in r²SCAN+rVV10 was typically 35 to 45% narrower than by G₀W₀ in our tests."], "structure": {"cell": {"a": 3.851, "b": 9.248, "c": 19.352}, "sites": [["C", "4a", 0.0488, 0.123, 0.1358], ["C", "4a", 0.0409, 0.0148, 0.0236], ["C", "4a", 0.105, 0.6108, 0.2153], ["C", "4a", 0.1366, 0.3949, 0.451], ["C", "4a", 0.1268, 0.5032, 0.3373], ["C", "4a", 0.1321, 0.1295, 0.0661], ["C", "4a", 0.2202, 0.3901, 0.3816], ["C", "4a", 0.2214, 0.493, 0.263], ["H", "4a", 0.1237, 0.2126, 0.1687], ["H", "4a", 0.1732, 0.1299, 0.2801], ["H", "4a", 0.1376, 0.7011, 0.8609], ["H", "4a", 0.2098, 0.3081, 0.4856], ["H", "4a", 0.1704, 0.5818, 0.1624], ["H", "4a", 0.2329, 0.7126, 0.229], ["H", "4a", 0.2297, 0.7783, 0.5454], ["O", "4a", 0.1045, 0.6086, 0.7417], ["Cl", "4a", 0.153, 0.0198, 0.9368]], "relaxed_in": "r²SCAN+rVV10", "starting_structure": "a measured one from the Crystallography Open Database"}, "values": {"refractive_index_at_long_wavelengths": 1.77, "electronic_permittivity": 3.13, "refractive_index_at_589_nm": 1.82, "refractive_index_at_589_nm_by_polarisation": {"along a": 1.64, "along b": 1.78, "along c": 2.01}, "birefringence_at_long_wavelengths": 0.332, "birefringence_at_589_nm": 0.38, "abbe_number": 22, "onset_of_direct_absorption_at_1_per_μm_eV": 4.41, "onset_above_band_gap_eV": 0.3, "onset_of_direct_absorption_at_10_per_μm_eV": 4.52, "direct_absorption_at_589_nm_per_μm": 0, "efficiency_of_an_ideal_solar_cell_0.5_μm_thick_by_direct_absorption_percent": 0.0}, "ground_state": {"method": "r²SCAN+rVV10", "program": "dft", "energy_above_hull_meV_per_atom": 198, "magnetic_order": "none"}, "notes_on_the_results": {"notes": ["Every transition is moved up by 1.14 eV, which makes the least direct gap 4.12 eV, as in HSE06. That is also its band gap, to within 0.02 eV.", "The transition across r²SCAN+rVV10's least direct gap, at Γ, is forbidden or nearly so: its Kane energy 2|p|²/m is under 0.01 eV. The first transition at that point whose mean Kane energy is 1 eV or more lies 0.37 eV higher.", "Some polarisation reaches 1 per μm at 4.39 eV, and at 4.51 eV all of them do, a spread of 0.12 eV. By axis, it is first reached at 4.43 eV along a, 4.51 eV along b and 4.39 eV along c.", "Up to 11 eV, the mean ε₂, smoothed by 0.1 eV, has peaks of 4.3 at 5.3 eV, 2.9 at 6.1 eV, 4.5 at 6.6 eV and 2.1 at 7.7 eV.", "The remaining notes are on the crystal's structure and ground state.", "Its volume ends 7% smaller than in the measured structure from which it began. The calculation leaves out thermal and zero-point expansion."]}, "run_times": {"this_property": ["HSE06 single point with band energies (68 atoms, 18 k-points, bands at 6 k-points): 80 s on 32 vCPUs (Intel Xeon).", "r²SCAN+rVV10 single point with independent-particle optics (68 atoms, 30 k-points, 270 bands, k·p interpolation between the k-points): 66 s on 16 vCPUs (Intel Xeon).", "r²SCAN+rVV10 single point with independent-particle optics (68 atoms, 30 k-points, 1 k-point for the optics, 96 empty bands): 25 s on 16 vCPUs (AMD EPYC).", "Together these used 67 vCPU-minutes."]}}